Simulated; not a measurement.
{"formula": "Zr3Pt", "space_group": "Cmcm", "property": "electric field gradients and quadrupole couplings", "method": {"name": "r²SCAN", "program": "dft", "known_error": "These runs use's own PAW data, which differ from the ground state's."}, "notes": ["The gradients are for atoms at rest. Vzz is the tensor's principal value of largest size. A coupling is the size of eQVzz/h, for the isotope's tabulated quadrupole moment Q (Stone, IAEA, INDC(NDS)-0833, 2021). A site's number counts its element's sites in the structure's order.", "Spin–orbit coupling is left out, which can move the gradients at and beside Pt. In our tests it moved some heavy elements' by next to nothing, and Bi's in Bi₂Se₃ by over half.", "We haven't compared a gradient at Pt with measurement, so the known error doesn't cover it."], "caution": "Some of these results are doubtful; see the notes after them.", "values": {"sites": {"Zr1": {"Vzz_1e21_V_per_m2": -1.61, "asymmetry": 0.78, "isotope": "91Zr", "quadrupole_coupling_size_MHz": 6.86, "highest_NQR_line_MHz": 1.88}, "Zr2": {"Vzz_1e21_V_per_m2": 5.13, "asymmetry": 0.5, "isotope": "91Zr", "quadrupole_coupling_size_MHz": 21.8, "highest_NQR_line_MHz": 6.27}, "Pt": {"Vzz_1e21_V_per_m2": 37.2, "asymmetry": 0.01, "Vzz_axis": "along a"}}}, "structure": {"cell": {"a": 3.336, "b": 10.803, "c": 9.472}, "sites": [["Zr", "4c", 0, 0.0758, 0.25], ["Zr", "8f", 0, 0.3686, 0.0445], ["Pt", "4c", 0, 0.7793, 0.25]], "relaxed_in": "r²SCAN", "starting_structure": "a calculated one from the Alexandria database"}, "ground_state": {"method": "r²SCAN", "program": "dft", "energy_above_hull_meV_per_atom": 21, "magnetic_order": "none"}, "notes_on_the_results": {"notes": ["By Löwdin's projections in the DFT code, Pt's d orbitals hold 8.86 electrons, and dxy + dx²−y² − (dxz + dyz)/2 − dz² is −0.05, with z along the axis of Vzz. These counts move charge from anions to cations, so they compare only between sites with like neighbours, and to about 0.03 electron. A positive imbalance makes Vzz more positive, but uneven p orbitals, which aren't counted, often outweigh it.", "The gradient at Pt is what is left of large parts that cancel.", "At Zr1 and Zr2, a coarser mesh of k-points may change the gradient by up to a quarter, or by 0.04 × 10²¹ V/m² where it is small.", "The remaining notes are on the crystal's structure and ground state.", "The crystal lies 21 meV per atom above another structure of this formula, one from our own calculations in space group I-42m."]}, "run_times": {"this_property": ["r²SCAN single point with electric field gradients (8 atoms, 2,304 k-points): 39 s on 4 vCPUs (AMD EPYC).", "r²SCAN single point with electric field gradients on a coarser k-mesh as a check (8 atoms, 1,176 k-points): 45 s on 4 vCPUs (Intel Xeon).", "r²SCAN single point (8 atoms, 576 k-points): 27 s on 4 vCPUs (AMD EPYC).", "Together these used 7.4 vCPU-minutes."]}}